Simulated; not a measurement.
{"formula": "C17H16ClNO2", "space_group": "P-1", "property": "refractive index and optical absorption", "method": {"name": "r²SCAN+rVV10 by independent particles, moved to HSE06's gap, without excitons, local fields, phonons or spin–orbit coupling", "program": "dft", "known_error": "In our tests on three crystals of molecules or rare-gas atoms the refractive index was 6 to 9% too high, partly because their relaxed cells are denser than the measured ones."}, "notes": ["Local fields, which are strong in a molecule or a molecular ion, would lower the index most along its bonds, and can halve the birefringence, though they hardly changed a carbonate's.", "The onsets rest on HSE06's gap, which is too narrow in such crystals, and leave out excitons, which lower a real edge and so take back much of that error, or reverse it. In our two tests, that gap lay 0.3 and 0.4 eV above the measured edge of absorption.", "Coordinates of k are in the reciprocal axes of the conventional cell.", "The remaining notes are on the crystal's structure and ground state.", "In a crystal of molecules, the gap in r²SCAN+rVV10 was typically 35 to 45% narrower than by G₀W₀ in our tests."], "values": {"refractive_index_at_long_wavelengths": 1.77, "electronic_permittivity": 3.15, "refractive_index_at_589_nm": 1.83, "refractive_index_at_589_nm_by_polarisation": {"at 23° from c": 1.7, "at 37° from b": 1.8, "at 32° from a": 1.97}, "birefringence_at_long_wavelengths": 0.23, "birefringence_at_589_nm": 0.262, "abbe_number": 19, "onset_of_direct_absorption_at_1_per_μm_eV": 3.67, "onset_above_band_gap_eV": 0.04, "onset_of_direct_absorption_at_10_per_μm_eV": 3.92, "direct_absorption_at_589_nm_per_μm": 0, "efficiency_of_an_ideal_solar_cell_0.5_μm_thick_by_direct_absorption_percent": 0.6}, "structure": {"cell": {"a": 7.848, "b": 8.502, "c": 11.248, "alpha": 105.91, "beta": 95.05, "gamma": 96.85}, "sites": [["C", "2i", 0.0178, 0.4501, 0.1864], ["C", "2i", 0.0136, 0.3967, 0.8231], ["C", "2i", 0.0826, 0.6348, 0.7486], ["C", "2i", 0.1514, 0.3277, 0.7701], ["C", "2i", 0.1996, 0.88, 0.4805], ["C", "2i", 0.1833, 0.1644, 0.7864], ["C", "2i", 0.2151, 0.5629, 0.6912], ["C", "2i", 0.2519, 0.409, 0.7005], ["C", "2i", 0.2814, 0.3138, 0.4275], ["C", "2i", 0.314, 0.8969, 0.0716], ["C", "2i", 0.3373, 0.7964, 0.4143], ["C", "2i", 0.3627, 0.7397, 0.044], ["C", "2i", 0.3604, 0.1461, 0.8326], ["C", "2i", 0.4033, 0.3011, 0.5329], ["C", "2i", 0.4278, 0.0321, 0.1479], ["C", "2i", 0.4094, -0.0109, 0.8064], ["C", "2i", 0.477, 0.2822, 0.9061], ["H", "2i", 0.066, 0.6697, 0.1272], ["H", "2i", 0.0582, 0.7563, 0.7447], ["H", "2i", 0.1099, 0.9098, 0.4129], ["H", "2i", 0.1262, 0.8007, 0.5259], ["H", "2i", 0.1706, 0.3699, 0.4608], ["H", "2i", 0.1877, 0.914, 0.0339], ["H", "2i", 0.2567, 0.9944, 0.5514], ["H", "2i", 0.2368, 0.1904, 0.3635], ["H", "2i", 0.2853, 0.6785, 0.3453], ["H", "2i", 0.2945, 0.6267, 0.6395], ["H", "2i", 0.2748, 0.6339, 0.9842], ["H", "2i", 0.3476, 0.3873, 0.3746], ["H", "2i", 0.3192, 0.885, 0.7481], ["H", "2i", 0.409, 0.8738, 0.3666], ["H", "2i", 0.3906, 0.1544, 0.1701], ["H", "2i", 0.4404, 0.4045, 0.9238], ["O", "2i", 0.0628, 0.0507, 0.7658], ["O", "2i", 0.4583, 0.7651, 0.5076], ["N", "2i", 0.3879, 0.3382, 0.6487], ["Cl", "2i", 0.1833, 0.3601, 0.1131]], "relaxed_in": "r²SCAN+rVV10", "starting_structure": "a measured one from the Crystallography Open Database"}, "ground_state": {"method": "r²SCAN+rVV10", "program": "dft", "energy_above_hull_meV_per_atom": 229, "magnetic_order": "none"}, "notes_on_the_results": {"notes": ["Every transition is moved up by 0.84 eV, which makes the least direct gap 3.66 eV, as in HSE06. The band gap in HSE06 is 3.63 eV, and without phonons nothing is absorbed between the two.", "The transition across r²SCAN+rVV10's least direct gap, at the zone-boundary point k = (0, 0.5, 0), is forbidden or nearly so: its Kane energy 2|p|²/m is under 0.01 eV. The first transition at that point whose mean Kane energy is 1 eV or more lies 1.32 eV higher.", "Some polarisation reaches 1 per μm at 3.66 eV, and at 4.41 eV all of them do, a spread of 0.75 eV. The first polarisation lies at 33° from c and the last at 24° from c, 49° apart. In between, the strongest absorption falls back to 0.13 per μm, at 4.09 eV.", "Up to 11 eV, the mean ε₂, smoothed by 0.1 eV, has 5 peaks, of which the lowest in energy and the most prominent are 0.75 at 3.9 eV, 4.4 at 5.0 eV, 3.8 at 6.3 eV and 1.7 at 7.4 eV.", "The remaining notes are on the crystal's structure and ground state.", "Its volume ends 8% smaller than in the measured structure from which it began. The calculation leaves out thermal and zero-point expansion."]}, "run_times": {"this_property": ["HSE06 single point with band energies (74 atoms, 12 k-points, bands at 4 k-points): 58 s on 32 vCPUs (Intel Xeon).", "r²SCAN+rVV10 single point with independent-particle optics (74 atoms, 30 k-points, 283 bands, k·p interpolation between the k-points): 60 s on 16 vCPUs (AMD EPYC).", "r²SCAN+rVV10 single point with independent-particle optics (74 atoms, 30 k-points, 1 k-point for the optics, 103 empty bands): 77 s on 16 vCPUs (Intel Xeon).", "Together these used 67 vCPU-minutes."]}}